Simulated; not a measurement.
{"formula": "Nd2CoPtO6", "space_group": "P2_1/c", "property": "infrared spectrum", "method": {"name": "r²SCAN+U (U = 2.3 eV on Co), from the harmonic vibrations at Γ and the Born charges, with those charges from Berry phases, and with the electronic permittivity in HSE06", "program": "our DFT code", "known_error": "In our tests of r²SCAN on 200 measured infrared and Raman lines of 41 crystals, half of the frequencies were within 1.6% and nine in ten within 7%, soft ones worst, but no intensity was compared with a measurement; none of those tests used our PAW files with 4f in the core or was on a magnet."}, "notes": ["By symmetry, the optical modes are 12Ag + 12Bg, seen in Raman spectra alone; and 17Au + 16Bu, seen in infrared spectra alone.", "Only a few kinds of bond are examined in naming a mode's motion, so it may also stretch others.", "The lines are at their harmonic, transverse frequencies. Stability away from Γ wasn't calculated. Intensities are areas, averaged over directions and for a mole of the formula as it's written. A relative one has the largest as 100, and is null where symmetry forbids the line. Brackets give the direction of the field that is absorbed. Only the main shares of the kinetic energy are given.", "The values leave out spin–orbit coupling.", "The remaining notes are on the crystal's structure and ground state.", "Nd is calculated as trivalent, with its 4f electrons held in the core, so their moment and levels are left out. Its PAW file is pslibrary's, regenerated with an added f projector that was set by agreement with VASP.", "VASP's runs for spin–orbit coupling didn't start from the ground state's filling of the orbitals, and with a U they may have ended in others.", "In our tests on oxides, the gap in r²SCAN with a U missed measured ones by 0.5 eV on average, and was about as often too wide as too narrow.", "The ground state's values with spin–orbit coupling are our DFT code's without it, plus the changes that VASP finds in r²SCAN+U, since our DFT code can't add it with our PAW files that hold 4f electrons in the core.", "r²SCAN+U can choose the wrong magnetic order, or give one to a crystal that really has none."], "caution": "Some of these results are doubtful; see the notes after them.", "values": {"infrared_active_lines": 33, "strongest_line_cm-1": 538, "its_intensity_km_per_mol": 1061, "total_intensity_km_per_mol": 6861, "highest_polar_longitudinal_frequency_cm-1": 658, "lines": [{"frequency_cm-1": 84, "symmetry": "Au (∥ b)", "relative_intensity": 0, "raman_active": false, "kinetic_energy": "Nd 64%, Pt 23%"}, {"frequency_cm-1": 100, "symmetry": "Bg", "relative_intensity": null, "raman_active": true, "kinetic_energy": "Nd 96%"}, {"frequency_cm-1": 103, "symmetry": "Ag", "relative_intensity": null, "raman_active": true, "kinetic_energy": "Nd 93%"}, {"frequency_cm-1": 112, "symmetry": "Au (∥ b)", "relative_intensity": 1, "raman_active": false, "kinetic_energy": "Nd 74%"}, {"frequency_cm-1": 121, "symmetry": "Bu (⊥ b)", "relative_intensity": 1, "raman_active": false, "kinetic_energy": "Pt 47%, Nd 41%"}, {"frequency_cm-1": 135, "symmetry": "Au (∥ b)", "relative_intensity": 0, "raman_active": false, "kinetic_energy": "Pt 38%, Nd 31%, Co 21%"}, {"frequency_cm-1": 136, "symmetry": "Bu (⊥ b)", "relative_intensity": 3, "raman_active": false, "kinetic_energy": "Co 35%, Pt 32%, Nd 25%"}, {"frequency_cm-1": 139, "symmetry": "Ag", "relative_intensity": null, "raman_active": true, "kinetic_energy": "Nd 96%"}, {"frequency_cm-1": 142, "symmetry": "Ag", "relative_intensity": null, "raman_active": true, "kinetic_energy": "Nd 93%"}, {"frequency_cm-1": 144, "symmetry": "Bu (⊥ b)", "relative_intensity": 27, "raman_active": false, "kinetic_energy": "Nd 54%, Pt 34%"}, {"frequency_cm-1": 146, "symmetry": "Bg", "relative_intensity": null, "raman_active": true, "kinetic_energy": "Nd 75%, O 25%"}, {"frequency_cm-1": 151, "symmetry": "Au (∥ b)", "relative_intensity": 2, "raman_active": false, "kinetic_energy": "Pt 71%"}, {"frequency_cm-1": 154, "symmetry": "Bu (⊥ b)", "relative_intensity": 22, "raman_active": false, "kinetic_energy": "Nd 52%, Pt 28%"}, {"frequency_cm-1": 164, "symmetry": "Au (∥ b)", "relative_intensity": 16, "raman_active": false, "kinetic_energy": "Nd 43%, Pt 42%"}, {"frequency_cm-1": 166, "symmetry": "Bg", "relative_intensity": null, "raman_active": true, "kinetic_energy": "Nd 98%"}, {"frequency_cm-1": 206, "symmetry": "Au (∥ b)", "relative_intensity": 6, "raman_active": false, "kinetic_energy": "Co 75%, Pt 17%"}, {"frequency_cm-1": 219, "symmetry": "Bu (⊥ b)", "relative_intensity": 10, "raman_active": false, "kinetic_energy": "Co 79%"}, {"frequency_cm-1": 221, "symmetry": "Bu (⊥ b)", "relative_intensity": 6, "raman_active": false, "kinetic_energy": "Co 71%, Pt 19%"}, {"frequency_cm-1": 230, "symmetry": "Au (∥ b)", "relative_intensity": 5, "raman_active": false, "kinetic_energy": "Co 62%, Nd 20%"}, {"frequency_cm-1": 230, "symmetry": "Bg", "relative_intensity": null, "raman_active": true, "kinetic_energy": "O 84%, Nd 16%"}, {"frequency_cm-1": 239, "symmetry": "Au (∥ b)", "relative_intensity": 2, "raman_active": false, "kinetic_energy": "Co 78%"}, {"frequency_cm-1": 240, "symmetry": "Ag", "relative_intensity": null, "raman_active": true, "kinetic_energy": "O 92%"}, {"frequency_cm-1": 261, "symmetry": "Bu (⊥ b)", "relative_intensity": 8, "raman_active": false, "kinetic_energy": "Co 70%, Nd 19%"}, {"frequency_cm-1": 263, "symmetry": "Ag", "relative_intensity": null, "raman_active": true, "kinetic_energy": "O 96%"}, {"frequency_cm-1": 273, "symmetry": "Bg", "relative_intensity": null, "raman_active": true, "kinetic_energy": "O 99%"}, {"frequency_cm-1": 274, "symmetry": "Au (∥ b)", "relative_intensity": 0, "raman_active": false, "kinetic_energy": "O 90%"}, {"frequency_cm-1": 288, "symmetry": "Bu (⊥ b)", "relative_intensity": 21, "raman_active": false, "kinetic_energy": "O 88%"}, {"frequency_cm-1": 297, "symmetry": "Ag", "relative_intensity": null, "raman_active": true, "kinetic_energy": "O 98%"}, {"frequency_cm-1": 299, "symmetry": "Bu (⊥ b)", "relative_intensity": 33, "raman_active": false, "kinetic_energy": "O 86%"}, {"frequency_cm-1": 315, "symmetry": "Bg", "relative_intensity": null, "raman_active": true, "kinetic_energy": "O 97%"}, {"frequency_cm-1": 317, "symmetry": "Au (∥ b)", "relative_intensity": 6, "raman_active": false, "kinetic_energy": "O 96%"}, {"frequency_cm-1": 361, "symmetry": "Ag", "relative_intensity": null, "raman_active": true, "kinetic_energy": "O 97%"}, {"frequency_cm-1": 368, "symmetry": "Au (∥ b)", "relative_intensity": 67, "raman_active": false, "kinetic_energy": "O 86%"}, {"frequency_cm-1": 377, "symmetry": "Bu (⊥ b)", "relative_intensity": 0, "raman_active": false, "kinetic_energy": "O 94%"}, {"frequency_cm-1": 384, "symmetry": "Bg", "relative_intensity": null, "raman_active": true, "kinetic_energy": "O 94%"}, {"frequency_cm-1": 400, "symmetry": "Ag", "relative_intensity": null, "raman_active": true, "kinetic_energy": "O 99%"}, {"frequency_cm-1": 408, "symmetry": "Au (∥ b)", "relative_intensity": 2, "raman_active": false, "kinetic_energy": "O 93%"}, {"frequency_cm-1": 415, "symmetry": "Ag", "relative_intensity": null, "raman_active": true, "kinetic_energy": "O 99%"}, {"frequency_cm-1": 420, "symmetry": "Bg", "relative_intensity": null, "raman_active": true, "kinetic_energy": "O 96%"}, {"frequency_cm-1": 431, "symmetry": "Bu (⊥ b)", "relative_intensity": 41, "raman_active": false, "kinetic_energy": "O 92%"}, {"frequency_cm-1": 443, "symmetry": "Au (∥ b)", "relative_intensity": 7, "raman_active": false, "kinetic_energy": "O 96%"}, {"frequency_cm-1": 447, "symmetry": "Bu (⊥ b)", "relative_intensity": 79, "raman_active": false, "kinetic_energy": "O 89%"}, {"frequency_cm-1": 467, "symmetry": "Bg", "relative_intensity": null, "raman_active": true, "kinetic_energy": "O 100%"}, {"frequency_cm-1": 472, "symmetry": "Au (∥ b)", "relative_intensity": 8, "raman_active": false, "kinetic_energy": "O 93%", "motion": "stretches Co–O"}, {"frequency_cm-1": 481, "symmetry": "Bu (⊥ b)", "relative_intensity": 1, "raman_active": false, "kinetic_energy": "O 99%"}, {"frequency_cm-1": 533, "symmetry": "Bu (⊥ b)", "relative_intensity": 1, "raman_active": false, "kinetic_energy": "O 90%", "motion": "stretches Pt–O"}, {"frequency_cm-1": 538, "symmetry": "Au (∥ b)", "relative_intensity": 100, "raman_active": false, "kinetic_energy": "O 90%", "motion": "stretches Pt–O"}, {"frequency_cm-1": 553, "symmetry": "Bu (⊥ b)", "relative_intensity": 70, "raman_active": false, "kinetic_energy": "O 92%", "motion": "stretches Pt–O and Co–O"}, {"frequency_cm-1": 554, "symmetry": "Au (∥ b)", "relative_intensity": 0, "raman_active": false, "kinetic_energy": "O 90%", "motion": "stretches Pt–O"}, {"frequency_cm-1": 561, "symmetry": "Ag", "relative_intensity": null, "raman_active": true, "kinetic_energy": "O 100%", "motion": "stretches Pt–O"}, {"frequency_cm-1": 563, "symmetry": "Bg", "relative_intensity": null, "raman_active": true, "kinetic_energy": "O 100%", "motion": "stretches Pt–O"}, {"frequency_cm-1": 571, "symmetry": "Bu (⊥ b)", "relative_intensity": 91, "raman_active": false, "kinetic_energy": "O 91%", "motion": "stretches Pt–O and Co–O"}, {"frequency_cm-1": 574, "symmetry": "Ag", "relative_intensity": null, "raman_active": true, "kinetic_energy": "O 100%", "motion": "stretches Pt–O"}, {"frequency_cm-1": 585, "symmetry": "Au (∥ b)", "relative_intensity": 7, "raman_active": false, "kinetic_energy": "O 90%", "motion": "stretches Pt–O"}, {"frequency_cm-1": 596, "symmetry": "Bg", "relative_intensity": null, "raman_active": true, "kinetic_energy": "O 99%", "motion": "stretches Pt–O"}, {"frequency_cm-1": 617, "symmetry": "Ag", "relative_intensity": null, "raman_active": true, "kinetic_energy": "O 100%", "motion": "stretches Pt–O and Co–O"}, {"frequency_cm-1": 618, "symmetry": "Bg", "relative_intensity": null, "raman_active": true, "kinetic_energy": "O 100%", "motion": "stretches Pt–O and Co–O"}]}, "structure": {"cell": {"a": 5.44, "b": 5.801, "c": 9.505, "beta": 124.87}, "sites": [["Nd", "4e", 0.2695, 0.067, 0.7501], ["Co", "2a", 0, 0, 0], ["Pt", "2d", 0.5, 0, 0.5], ["O", "4e", 0.151, 0.0314, 0.2511], ["O", "4e", 0.2469, 0.6953, 0.0498], ["O", "4e", 0.363, 0.2047, 0.0524]], "relaxed_in": "r²SCAN+U (U = 2.3 eV on Co)", "starting_structure": "a calculated one from the Open Quantum Materials Database"}, "ground_state": {"method": "r²SCAN+U", "program": "our DFT code", "energy_above_hull_meV_per_atom": 0, "magnetic_order_without_4f_moments": "antiferromagnetic"}, "notes_on_the_results": {"notes": ["The field's k-mesh was a little too coarse. So HSE06's response is corrected by half of the change that PBEsol+U shows from that mesh to a converged one, since HSE06's electronic permittivity changed by about that share in our tests. Uncorrected, the mean electronic permittivity is 5.30. In our tests HSE06's electronic permittivity was 5% below the measured one in MnO, and 7 to 25% below PBEsol+U's in four oxides.", "The second strongest line, at 571 cm⁻¹, is 91% as strong as the strongest, so a small error could make them change places.", "The Born charges, as means over directions and each element's atoms, are 4.11 for Nd, 2.47 for Co, 2.52 for Pt and −2.20 for O. A line's dipole needn't follow from the mean Born charges, since their principal values run from −3.27 to −1.42 for O."]}, "run_times": {"this_property": ["Our DFT code, r²SCAN+U finite-difference Γ-point phonons with their ground state (40 atoms, 32 k-points, spin-polarised): 2.9 h on 16 vCPUs (AMD EPYC).", "Our DFT code, r²SCAN+U single point with Berry-phase polarisation, 31 runs (40 atoms, 45 k-points, spin-polarised): 26 s to 4.1 min each on 16 vCPUs, summing to 66 min.", "Our DFT code, HSE06 single point (40 atoms, 12 k-points, spin-polarised): 22 min on 16 vCPUs (AMD EPYC).", "Our DFT code, HSE06 DFPT permittivity and Born charges with their ground state (40 atoms, 12 k-points, spin-polarised): 85 min on 32 vCPUs (Intel Xeon).", "Our DFT code, PBEsol+U single point, 3 runs (40 atoms, spin-polarised): from 35 s (80 k-points) to 39 s (24 k-points) on 16 vCPUs, summing to 1.9 min.", "Our DFT code, PBEsol+U search for the lowest filling of the orbitals (40 atoms, 9 k-points, spin-polarised, light settings): 4.8 min on 4 vCPUs (Intel Xeon).", "Our DFT code, PBEsol+U single point with band energies, 3 runs (40 atoms, 80 k-points, spin-polarised): from 33 s (bands at 10 k-points) to 72 s (bands at 62 k-points) on 16 vCPUs (AMD EPYC), summing to 2.4 min.", "Our DFT code, PBEsol+U DFPT permittivity and Born charges with their ground state (40 atoms, 12 k-points, spin-polarised): 3.6 min on 16 vCPUs (AMD EPYC).", "Our DFT code, PBEsol+U DFPT permittivity and Born charges with their ground state (40 atoms, 32 k-points, 128-point k-mesh for the field's response in a reduced basis, spin-polarised): 18 min on 32 vCPUs (Intel Xeon).", "Together these used 127 vCPU-hours."]}}